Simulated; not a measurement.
{"formula": "Ti2CrNi9", "space_group": "P4/mmm", "property": "magnetic moments under pressure", "method": {"name": "r²SCAN, from cells of slightly less and more volume with the shape and atoms relaxed, at 0 K", "program": "dft", "known_error": "In our tests of r²SCAN on three strongly magnetic metals, the net moment's fall with pressure was within 12% of the measured one in two of them, but three times too small in YFe₂, and in 29 crystals whose d ln m/d ln V was 1 or more, another meta-GGA found no magnetic order in half, and typically differed by a factor of two in the rest."}, "notes": ["The remaining notes are on the crystal's structure and ground state.", "r²SCAN puts the magnetic metals Cr, Fe and Co too low in energy beside many of their compounds, so one that has been made can seem unstable, most of all where that element is among its competing phases.", "r²SCAN can give a metal moments that are too large, or that the real one lacks, and can choose the wrong order."], "caution": "Some of these results are doubtful; see the notes after them.", "values": {"log_moment_slope_with_log_volume": 1.79, "hydrostatic_bulk_modulus_GPa": 205}, "structure": {"cell": {"a": 3.558, "c": 10.682}, "sites": [["Ti", "2g", 0, 0, 0.3313], ["Cr", "1a", 0, 0, 0], ["Ni", "1c", 0.5, 0.5, 0], ["Ni", "2e", 0, 0.5, 0.5], ["Ni", "2h", 0.5, 0.5, 0.333], ["Ni", "4i", 0, 0.5, 0.1654]], "relaxed_in": "r²SCAN", "starting_structure": "a calculated one from the Alexandria database"}, "ground_state": {"method": "r²SCAN", "program": "dft", "energy_above_hull_meV_per_atom": 28, "magnetic_order": "ferromagnetic"}, "notes_on_the_results": {"notes": ["With 2% less and more volume (steps of 0.02 in ln V), and the shape and atoms relaxed, in the same magnetic order, the pressure changes by +4.31 and −3.91 GPa, which is a bulk modulus of 205 GPa. Each 1% of volume changes a by 0.33% and c by 0.34%.", "The integral of the spin density's size, which is 0.30 μB per atom, changes by −3.32% when squeezed and by +3.84% when stretched, so d ln m/d ln V is 1.79. The net moment changes by −0.021 and +0.021 μB per formula unit.", "Its elastic constants didn't settle whether the structure is mechanically stable, and these results are for it with its symmetry kept."]}, "run_times": {"this_property": ["r²SCAN relaxation in a fixed cell, 5 runs (12 atoms, 726 k-points, spin-polarised): from 15 s to 41 s (both of those: 3 steps) on 16 vCPUs, summing to 2.0 min."]}}